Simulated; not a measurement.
{"formula": "Ca3(PO4)2", "space_group": "R-3m", "property": "Seebeck coefficient against doping and temperature", "of": {"carriers": "electrons"}, "method": {"name": "Boltzmann equation at a constant relaxation time, on r²SCAN's bands with spin–orbit coupling", "program": "The DFT code and BoltzTraP2 26.3.1"}, "notes": ["BoltzTraP2 interpolated the bands from 81 k-points that symmetry leaves distinct, and misses further points near the edges by about 2 meV.", "Each mass is that of one parabolic band with as many electrons and the same conductivity or Seebeck coefficient.", "The values without an axis are for grains of all orientations side by side.", "While one sign of carrier conducts, the coefficient depends on how the relaxation time changes with energy, and not on its length. The second set of values has scattering in proportion to the density of states, which in doped crystals missed measurements by more, nearly always falling short, and sometimes had the wrong sign.", "Doping only moves the Fermi level in the static crystal's bands, which is crude at 10²¹ per cm³. Phonon drag and polarons are left out, and whether the crystal can be so doped or so heated isn't calculated.", "The remaining notes are on the crystal's structure and ground state.", "The measured crystal that matches it was made under high pressure, and may be only metastable at normal pressure.", "A real form can lie above another if it is made at high pressure or temperature. DFT can also misrank two forms, as r²SCAN puts rutile above anatase, and hcp Co above bcc.", "The gap in r²SCAN is typically 20 to 30% too narrow, by our tests."], "caution": "Some of these results are doubtful; see the notes after them.", "values": {"net_doping_per_cm3": [1e+18, 1e+19, 1e+20, 1e+21], "seebeck_coefficient_microvolt_per_K": {"300 K": [-636, -438, -242, -78], "600 K": [-716, -518, -321, -138], "900 K": [-765, -567, -370, -180]}, "seebeck_coefficient_with_scattering_by_density_of_states_microvolt_per_K": {"300 K": [-603, -405, -212, -50], "600 K": [-675, -477, -280, -97], "900 K": [-719, -521, -323, -136]}, "seebeck_coefficient_by_axis_microvolt_per_K": {"a": {"300 K": [-648, -449, -253, -86], "600 K": [-730, -532, -335, -151], "900 K": [-781, -582, -385, -194]}, "c": {"300 K": [-619, -421, -226, -62], "600 K": [-689, -491, -293, -106], "900 K": [-729, -531, -333, -141]}}, "conductivity_over_relaxation_time_1e18_per_ohm_m_s": {"300 K": [0.016, 0.16, 1.7, 18], "600 K": [0.017, 0.17, 1.7, 17], "900 K": [0.017, 0.17, 1.7, 16]}, "conductivity_over_relaxation_time_by_axis_1e18_per_ohm_m_s": {"a": {"300 K": [0.015, 0.15, 1.5, 18], "600 K": [0.017, 0.17, 1.7, 18], "900 K": [0.018, 0.18, 1.8, 18]}, "c": {"300 K": [0.02, 0.2, 2.0, 17], "600 K": [0.018, 0.17, 1.7, 15], "900 K": [0.015, 0.15, 1.5, 13]}}, "fermi_level_above_the_conduction_band_bottom_eV": {"300 K": [-0.13, -0.07, 0.0, 0.12], "600 K": [-0.31, -0.19, -0.06, 0.1], "900 K": [-0.5, -0.32, -0.14, 0.08]}, "conductivity_mass_in_electron_masses": {"300 K": [1.7, 1.7, 1.7, 1.6], "600 K": [1.7, 1.7, 1.6, 1.6], "900 K": [1.7, 1.7, 1.7, 1.7]}, "seebeck_mass_in_electron_masses": {"300 K": [3.0, 3.0, 3.0, 2.7], "600 K": [2.8, 2.8, 2.8, 2.7], "900 K": [2.7, 2.7, 2.7, 2.7]}, "highest_power_factor_over_relaxation_time_1e10_W_per_m_K2_s": {"300 K": 12, "600 K": 33, "900 K": 54}, "doping_at_that_power_factor_per_cm3": {"300 K": 4e+20, "600 K": 1e+21, "900 K": 1e+21}, "seebeck_coefficient_at_that_power_factor_microvolt_per_K": {"300 K": -137, "600 K": -138, "900 K": -180}, "gap_of_these_bands_eV": 6.29}, "structure": {"cell": {"a": 5.245, "c": 18.638}, "sites": [["Ca", "3a", 0, 0, 0], ["Ca", "6c", 0, 0, 0.2032], ["P", "6c", 0, 0, 0.4051], ["O", "6c", 0, 0, 0.3233], ["O", "18h", 0.1602, 0.8398, 0.567]], "relaxed_in": "r²SCAN", "starting_structure": "a measured one from the Crystallography Open Database"}, "ground_state": {"method": "r²SCAN", "program": "dft", "energy_above_hull_meV_per_atom": 15, "magnetic_order": "none"}, "notes_on_the_results": {"notes": ["The bands have a gap of 6.29 eV, against a gap of 6.30 eV without spin–orbit coupling.", "Within 0.3 eV of their bottom, the conduction bands have minima at the zone-boundary point k = (0, 0, 1.5) (one valley, shared by 2 bands) and at Γ (one valley, 0.11 eV higher). Here k is in the reciprocal axes of the conventional cell. Valleys with a barrier of under 15 meV between them count as one.", "The highest power factor is sought among the dopings of 10¹⁷ to 10²¹ per cm³ that give the coefficient the carriers' own sign, and leave the Fermi level within 0.5 eV of the gap. At 600 and 900 K it is still rising at one of those limits.", "The remaining notes are on the crystal's structure and ground state.", "The crystal lies 15 meV per atom above another structure of this formula, one from the Materials Project in space group R3."], "on_the_method": {"known_error": "In our only tests with gaps over 1 eV in r²SCAN, on three oxides and TiCoSb, whose gaps reach 2.2 eV, it fell short of all 14 measured coefficients, typically by a third."}}, "run_times": {"this_property": ["r²SCAN+SOC single point with band energies, 2 runs (13 atoms, 108 k-points): 10 s (bands at 32 k-points) and 19 s (bands at 73 k-points) on 16 vCPUs (AMD EPYC).", "BoltzTraP2, band interpolation and Boltzmann transport (13 atoms, 13 bands, 81 irreducible k-points): 9 s on 4 vCPUs (AMD EPYC).", "BoltzTraP2, band interpolation and search for valleys (13 atoms, 13 bands, 81 irreducible k-points): 4 s on 4 vCPUs (AMD EPYC).", "Together these used 8.6 vCPU-minutes."]}}